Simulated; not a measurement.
{"formula": "Tl3SeI", "space_group": "P6_3/mmc", "property": "band gap", "method": {"name": "HSE06, without phonons or spin–orbit coupling, but for the values that name the coupling", "program": "dft", "known_error": "In our tests on ten halides of Tl or Pb, HSE06 without spin–orbit coupling missed the measured gap by 0.3 eV on average, either way."}, "notes": ["The change that spin–orbit coupling makes to the gap is from HSE06 made self-consistent with it.", "In our tests on five halides of Tl or Pb, HSE06's gap with the coupling was 0.4 to 1.0 eV narrower than the measured one."], "structure": {"cell": {"a": 7.429, "c": 7.562}, "sites": [["Tl", "6h", 0.8219, 0.6438, 0.25], ["Se", "2a", 0, 0, 0], ["I", "2c", "1/3", "2/3", 0.25]], "relaxed_in": "r²SCAN+rVV10", "starting_structure": "a calculated one, made by putting other elements into a structure from the Materials Project or the Crystallography Open Database and relaxing it with the learned potential PET-OMat"}, "values": {"band_gap_eV": 1.51, "gap_type": "direct", "valence_top_at": "M", "conduction_bottom_at": "M", "least_direct_gap_eV": 1.51, "band_gap_with_spin_orbit_eV": 1.28, "least_direct_gap_with_spin_orbit_eV": 1.28}, "ground_state": {"method": "r²SCAN+rVV10", "program": "dft", "energy_above_hull_meV_per_atom": 38, "band_gap_eV": 1.33, "band_gap_with_spin_orbit_eV": 1.1, "magnetic_order": "none"}, "run_times": {"this_property": ["HSE06 single point with band energies, 2 runs (10 atoms, bands at 1 k-point): 26 s (3×3×3 k-mesh) and 30 s (4×4×4 k-mesh) on 16 vCPUs (Intel Xeon).", "HSE06+SOC single point with band energies (10 atoms, 3×3×3 k-mesh, bands at 1 k-point): 93 s on 32 vCPUs (Intel Xeon).", "Together these used 65 vCPU-minutes."]}}